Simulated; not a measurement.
{"film": "amorphous Si₂N₂O", "guest": "Sr", "method": "Plane-wave PAW DFT in our DFT code, at Γ, in fixed periodic cells with one added atom of the guest. Many starts were proposed by a learned potential, and r²SCAN found every structure here, with a cutoff of 330 eV, coarse grids and a held total spin. Energies are single points at those structures, with a free spin and the program's search for lower electronic states, in r²SCAN, r²SCAN+rVV10 and PBEsol at 570 eV, and in HSE06 and DD-PBE0 at 510 eV. (The cutoffs are smooth, and the program's warnings quote their upper ends, 10% higher.) Another method may prefer another site, spin or path than r²SCAN's. DD-PBE0 is PBE0 with 1/ε∞ of exact exchange, here 0.3. A full shell with a wide gap was tested for a magnetic state only in r²SCAN. There is no spin–orbit coupling, and no thermal or zero-point term. A cell's highest filled and lowest empty Kohn–Sham levels are given where they lie at the guest, shifted for its images, which can put them outside the gap.", "cells": "The film is modelled by 6 periodic cells, with no surface, which were chosen from 32 for a low energy, a wide gap and few dangling bonds. First the learned potential PET-MAD-S 1.6 quenched 1 from the melt at a median rate of about 60 K/ps, with springs to keep hot anions from pairing; learned NEP potentials quenched 5 from the melt at a median rate of about 4 K/ps and a chosen density, with springs against gas molecules, and the learned PET-MAD-S 1.6 annealed those. r²SCAN, in an earlier build of our DFT code, then aged each by keeping whichever of over 100 local disturbances lowered it, and r²SCAN+rVV10 relaxed it to zero stress. This record uses 3 of them.", "check_against_measurements": "We found no measured energy of solution or charge level to check these against. Ten ions' bonds in silica, two silicate glasses and As₂Se₃ were a mean of 3.7% from those in X-ray absorption, and mostly too long, which missed our mark of 3%. The measured ions have compensating charges nearby, which these lack, and six are in a glass of another composition.", "known_errors": "Cells scatter by a median 0.14 eV, and in 10 trials another seed's first search moved the stablest energy by a mean of 0.15 eV (each about 6% of a typical one), and at worst by 0.65 eV. In cells four times as large, 9 energies at charge +1 moved by a mean of 0.02 eV (about 1%), 16 at +2 by 0.10 eV (2%), and 10 at higher charges by 0.25 eV (5%), and at worst by 0.53 eV. About a tenth of charged sites have a potential that is centred away from the guest, and can be further off. VASP's r²SCAN, at the same structures, differed from 21 energies of solution by a mean of 0.04 eV (1.5%). A search twice as hard found a site over 0.1 eV lower for 16 of 81 charges, and ended that much higher for 3. Real films have rarer and deeper sites, and other defects, than a few small cells do, and their density may differ.", "film_alone": {"atoms_in_a_cell": {"N": 44, "O": 22, "Si": 44}, "density_g_per_cm3": 2.84, "r²SCAN_permittivity_at_Γ_as_a_median_of_three_cells": {"static": 6.3, "optical": 3.3}, "gap_at_Γ_eV": {"r²SCAN": 3.74, "r²SCAN+rVV10": 3.68, "PBEsol": 3.19, "HSE06": 4.68, "DD-PBE0": 5.89}, "flaws_summed_over_these_cells": {"O with 3 bonds": 1, "Si with 5 bonds": 1, "N with 4 bonds": 1, "N with 2 bonds": 1}}, "definitions": "An energy of solution is that of moving one atom from its own crystal (fcc Sr, relaxed in each semilocal method on a dense mesh), or from the vacuum, to the lowest site found in a cell. Any electrons go to or from the middle of that method's gap. A real contact sets another Fermi level, and each eV higher adds the charge × 1 eV, so a negative energy needn't mean that the metal dissolves. A charge is the whole cell's, and needn't be the guest's oxidation state. Its images are corrected by Kumagai and Oba's scheme. Charges from 0 to +2 were tried. A learned potential relaxed over 100 starts in a cell, in its voids and its bonds, and at each charge r²SCAN relaxed the lowest few and some others. In cell 3 r²SCAN also started from low sites found there for Re. The guest replaces no atom, so a slow reaction with the film could end lower. A charge has values only if r²SCAN leaves no loose electron, hole or spin in the film in at least half of the cells, though the film's own bonds may take up or give a pair of electrons. A level under 0 or over the gap lies in a band. Two of the film's atoms count as bonded up to 0.33 Å over their covalent radii's sum, unless both are Si, Ge, B or P and they share two or more N, O or C neighbours. A bond is listed as broken or made only if their distance also changes by over 0.5 Å, and a metal's contacts with metals, Si or Ge aren't listed.", "stablest_charge_at_mid-gap": {"r²SCAN": "0", "r²SCAN+rVV10": "0", "PBEsol": "0", "HSE06": "+2", "DD-PBE0": "+2"}, "its_mean_energy_of_solution_eV": {"from_its_crystal": {"r²SCAN": -1.99, "r²SCAN+rVV10": -2.26, "PBEsol": -1.98}, "from_the_free_atom": {"r²SCAN": -3.82, "r²SCAN+rVV10": -4.24, "PBEsol": -3.79, "HSE06": -3.34, "DD-PBE0": -3.51}}, "mean_charge_levels_over_the_valence_edge_eV": {"r²SCAN": {"+2/0": 1.7}, "r²SCAN+rVV10": {"+2/0": 1.7}, "PBEsol": {"+2/0": 1.47}, "HSE06": {"+2/0": 2.38}, "DD-PBE0": {"+2/0": 3.04}}, "methods_agree_on": {"the_stablest_charge": false, "the_sign_from_its_crystal": true, "the_sign_from_the_free_atom": true}, "by_charge": {"0": {"mean_from_its_crystal_eV": {"r²SCAN": -1.99, "r²SCAN+rVV10": -2.26, "PBEsol": -1.98}, "mean_from_the_free_atom_eV": {"r²SCAN": -3.82, "r²SCAN+rVV10": -4.24, "PBEsol": -3.79, "HSE06": -3.25, "DD-PBE0": -3.3}, "r²SCAN_lowest_sites": {"cell 1": {"from_its_crystal_eV": -1.65, "film's_bonds_changed": {"broken": {"Si–N": 1}, "made": {"Si–Si": 1}}, "neighbours_Å": "O 2.43, N 2.49, O 2.54, O 2.84, N 2.86, N 2.90, N 2.99, N 3.08", "guest's_Bader_charge_e": 1.63, "cell's_moment_μB": 0, "atoms_within_3.6_Å_of_the_guest_xyz": "O 1.68 -1.55 0.82; N 0.32 0.84 2.32; O 0.74 2.41 -0.29; O 1.50 -1.69 -1.72; N -0.72 0.32 -2.75; N -1.17 -2.10 -1.61; N -2.19 -1.71 1.11; Si -2.03 -0.68 -2.21; N -2.93 0.04 -0.96; Si -3.20 -0.35 0.73; Si 2.36 -2.37 -0.48; N -2.76 0.92 1.79; Si -1.87 -2.85 -0.16; Si -0.43 1.99 -2.82; Si 0.49 2.51 2.37; O 1.23 1.97 -2.61; Si -0.51 3.48 -0.22; Si 2.62 -1.02 2.15; Si 0.14 -0.28 3.54; N -0.97 3.14 1.39; Si 0.34 -2.46 -2.59"}, "cell 2": {"from_its_crystal_eV": -3.15, "film's_bonds_changed": {"broken": {"Si–N": 1, "Si–O": 3}, "made": {"Si–N": 1, "Si–Si": 1}}, "neighbours_Å": "O 2.28, O 2.43, N 2.51, N 2.74, O 2.85, N 2.92, N 3.19, N 3.23", "cell's_moment_μB": 0, "atoms_within_3.6_Å_of_the_guest_xyz": "O -0.39 -1.62 1.56; O -0.27 -0.30 -2.39; N 1.77 -1.66 -0.62; N -1.46 2.30 -0.30; O 1.80 2.12 0.62; N 2.14 0.97 -1.74; Si 2.53 -0.77 -1.75; N -0.06 2.17 2.33; N -3.02 -0.11 -1.13; O 2.45 -1.04 1.93; Si -1.24 2.91 1.31; Si -2.97 1.56 -0.79; Si 2.81 -1.99 0.65; Si 0.25 -1.48 -3.27"}, "cell 3": {"from_its_crystal_eV": -1.17, "film's_bonds_changed": {"broken": {"Si–N": 3, "Si–O": 1}, "made": {"Si–N": 2, "Si–O": 1, "Si–Si": 1}}, "neighbours_Å": "N 2.45, N 2.46, N 2.58, N 2.63, N 2.65, N 3.08", "cell's_moment_μB": 0, "highest_filled_level": {"over_the_film's_valence_edge_eV": -0.1, "share_on_the_guest": 0.01}, "atoms_within_3.6_Å_of_the_guest_xyz": "N 1.18 2.14 -0.08; N 1.58 -0.99 -1.62; N -2.47 0.72 0.14; N -0.59 1.02 2.35; N -0.22 1.00 -2.44; Si -2.22 1.00 1.88; N 0.84 -1.46 2.58; Si 1.01 0.10 -2.96; Si -2.19 2.13 -0.97; Si 3.10 -0.82 -0.81; O 1.39 -3.03 0.17; Si 2.80 2.01 0.21; Si 1.90 -2.43 1.59; Si 0.27 -0.08 3.46; Si 0.31 3.45 0.44; N 3.14 -1.35 0.91; N -1.41 3.28 0.16; Si 0.99 -2.27 -2.59"}}}, "+1": {"mean_from_its_crystal_eV": {"r²SCAN": -1.72, "r²SCAN+rVV10": -2.02, "PBEsol": -1.65}, "mean_from_the_free_atom_eV": {"r²SCAN": -3.55, "r²SCAN+rVV10": -4.0, "PBEsol": -3.46, "HSE06": -3.13, "DD-PBE0": -3.25}, "r²SCAN_lowest_sites": {"cell 1": {"from_its_crystal_eV": -1.76, "charge_correction_in_that_eV": 0.39, "film's_bonds_changed": {"broken": {"Si–O": 1}, "made": {"Si–O": 1}}, "neighbours_Å": "O 2.25, O 2.48, O 2.56, N 2.82, N 2.89, N 2.98, O 3.15", "guest's_Bader_charge_e": 1.67, "cell's_moment_μB": 1.0, "guest's_Hirshfeld_moment_μB": 0.05, "highest_filled_level": {"over_the_film's_valence_edge_eV": 0.94, "share_on_the_guest": 0.02}, "lowest_empty_level": {"over_the_film's_valence_edge_eV": 3.17, "share_on_the_guest": 0.05}, "atoms_within_3.6_Å_of_the_guest_xyz": "O 0.65 1.56 1.48; O 0.93 -1.99 -1.15; O 0.20 2.44 -0.77; N -2.34 -0.12 -1.58; N -1.75 -2.29 -0.24; N -2.72 -0.20 1.19; Si -0.54 -2.65 -1.60; O -0.47 -2.21 2.20; Si -3.01 -1.06 -0.33; Si -2.70 1.52 1.20; Si 1.02 3.16 0.51; O 2.40 0.69 -2.37"}, "cell 2": {"from_its_crystal_eV": -2.77, "charge_correction_in_that_eV": 0.35, "film's_bonds_changed": {"broken": {"Si–N": 2}, "made": {"Si–N": 1}}, "neighbours_Å": "O 2.41, O 2.43, N 2.54, N 2.87, O 2.91, N 2.94, N 3.23", "guest's_Bader_charge_e": 1.67, "cell's_moment_μB": 1.0, "atoms_within_3.6_Å_of_the_guest_xyz": "O 0.74 -2.25 0.43; O 1.01 -0.54 -2.14; N -1.17 2.19 -0.52; N -2.56 -0.26 1.29; O 2.05 2.03 0.37; N 0.31 2.02 2.11; Si -0.88 2.77 1.10; O 2.42 -1.08 1.83; N -2.89 -0.05 -1.45; Si 2.42 -2.11 0.57; Si -2.75 1.58 -1.04; N 3.21 -1.24 -0.65; Si -0.22 -3.26 1.43; Si -3.50 -0.80 0.05"}, "cell 3": {"from_its_crystal_eV": -0.62, "charge_correction_in_that_eV": 0.35, "film's_bonds_changed": {"broken": {"Si–N": 2}, "made": {"Si–N": 2}}, "neighbours_Å": "N 2.43, N 2.52, N 2.62, N 2.69, N 2.71, O 2.83, N 3.07", "guest's_Bader_charge_e": 1.6, "cell's_moment_μB": 1.0, "guest's_Hirshfeld_moment_μB": 0.01, "highest_filled_level": {"over_the_film's_valence_edge_eV": 0.68, "share_on_the_guest": 0.0}, "atoms_within_3.6_Å_of_the_guest_xyz": "N 1.28 -0.37 -2.03; N -0.78 1.36 1.98; N 0.68 -1.11 2.27; N 0.97 2.44 -0.57; N -2.53 0.93 -0.33; O 1.20 -2.56 -0.15; N 2.94 -0.79 0.44; Si -2.39 1.34 1.41; Si 0.02 0.27 3.11; Si 1.89 -2.16 1.32; Si 2.91 -0.30 -1.25; Si 0.53 0.72 -3.24; N -0.86 1.75 -2.77; Si -2.13 2.18 -1.53; Si 0.75 -1.71 -2.98; Si 2.60 2.43 -0.25"}}}, "+2": {"mean_from_its_crystal_eV": {"r²SCAN": -1.65, "r²SCAN+rVV10": -1.97, "PBEsol": -1.74}, "mean_from_the_free_atom_eV": {"r²SCAN": -3.48, "r²SCAN+rVV10": -3.95, "PBEsol": -3.55, "HSE06": -3.34, "DD-PBE0": -3.51}, "r²SCAN_lowest_sites": {"cell 1": {"from_its_crystal_eV": -1.99, "charge_correction_in_that_eV": 1.28, "film's_bonds_changed": "none", "neighbours_Å": "O 2.40, O 2.41, O 2.56, O 2.71, N 2.99, N 3.09", "guest's_Bader_charge_e": 1.71, "cell's_moment_μB": 0, "atoms_within_3.6_Å_of_the_guest_xyz": "O -0.51 2.31 -0.44; O 0.17 -2.25 -0.84; O -1.58 1.13 1.67; O 1.61 0.45 -2.14; N 1.71 2.25 0.99; N 3.07 0.00 0.26; Si 0.25 3.17 0.77; N -3.02 -0.43 -1.26; Si -1.32 -2.89 -1.27; Si 3.10 0.66 -1.36; Si 2.90 1.11 1.59; Si 1.50 -3.22 -0.57"}, "cell 2": {"from_its_crystal_eV": -2.59, "charge_correction_in_that_eV": 1.27, "film's_bonds_changed": "none", "neighbours_Å": "O 2.36, O 2.49, O 2.58, N 2.60, N 2.96, N 3.07", "guest's_Bader_charge_e": 1.68, "cell's_moment_μB": 0, "atoms_within_3.6_Å_of_the_guest_xyz": "O 0.50 -0.74 -2.18; O 0.32 -2.27 0.97; O 1.76 1.80 0.55; N -1.51 2.09 -0.38; N -0.11 1.94 2.23; N 2.65 -1.46 -0.55; Si 2.02 -2.29 0.80; N 2.26 1.10 -1.95; Si -1.31 2.71 1.24; Si 2.40 -0.74 -2.13; O 2.38 -1.22 1.96; N -3.18 -0.32 -1.26; Si -3.04 1.34 -0.88; Si 2.87 2.01 -0.64; Si 1.42 2.71 1.89"}, "cell 3": {"from_its_crystal_eV": -0.39, "charge_correction_in_that_eV": 1.05, "film's_bonds_changed": {"broken": {"Si–N": 1}, "made": {"Si–N": 1}}, "neighbours_Å": "O 2.44, O 2.46, N 2.48, O 2.52, N 2.62, N 2.74, O 2.94, N 2.95", "guest's_Bader_charge_e": 1.59, "cell's_moment_μB": 0, "highest_filled_level": {"over_the_film's_valence_edge_eV": -1.98, "share_on_the_guest": 0.03}, "atoms_within_3.6_Å_of_the_guest_xyz": "O 2.06 -0.98 0.87; O -0.39 0.37 -2.40; N 1.98 1.43 -0.42; O -2.34 0.67 -0.67; N -1.69 0.97 1.76; N 0.26 -2.71 -0.31; O -0.09 2.94 -0.01; N 0.99 1.81 2.11; Si 1.42 2.60 0.60; Si 2.97 0.40 0.43; Si -1.97 0.77 -2.28; Si 1.74 -2.57 0.66; Si -1.93 -0.49 2.61; Si -2.93 1.44 0.63; Si -0.58 1.99 2.65; N 1.60 -1.38 -2.66; N -0.50 -1.21 3.23; O -2.76 -1.47 1.56; Si 0.73 -0.10 -3.50; Si 0.67 -2.81 -2.12"}}}}, "doubts": ["Some of these results are doubtful; see the notes after them."], "notes_on_the_results": {"doubts": ["No lower charge than the stablest was tried.", "At charge 0 in cell 2, the guest binds to or undoes a flaw of the cell's own (O with 3 bonds, Si with 5 bonds), which may hold some of the charge, and may be rarer in a real film.", "At charge 0 in cell 2, the film ends 0.26 eV lower in r²SCAN once the guest is taken out again, and that gain isn't counted.", "At charge 0 in cell 3, the guest binds to or undoes a flaw of the cell's own (N with 2 bonds), which may hold some of the charge, and may be rarer in a real film.", "At charge +1 in cell 2, in r²SCAN, r²SCAN+rVV10, PBEsol, HSE06 and DD-PBE0, much of the spin lies in the film, away from the guest.", "At charge +1 in cell 3, the guest binds to or undoes a flaw of the cell's own (N with 2 bonds), which may hold some of the charge, and may be rarer in a real film.", "At charge +1, the cells' sites rank quite differently in PBEsol than in r²SCAN, so the mean there is probably too high, and its levels unsure.", "At charge +2 in cell 3, the guest binds to or undoes a flaw of the cell's own (N with 2 bonds), which may hold some of the charge, and may be rarer in a real film."]}, "run_times": ["the guest's starting places, by geometry alone, 3 runs: 16 to 18 s each on 4 vCPUs (Intel Xeon).", "relaxations with a learned potential, and not DFT, 18 runs (111 atoms): 7 to 33 s each on one shared H100.", "relaxations at each charge, in r²SCAN at the searches' cutoff, in our DFT code, 3 runs (111 atoms): 1,039 to 1,197 s each on 8 vCPUs (AMD EPYC 9755).", "single points in r²SCAN, then r²SCAN+rVV10, then PBEsol, with the search for lower states, in our DFT code, 12 runs (110 to 111 atoms): 54 to 173 s each on 8 vCPUs (AMD EPYC, AMD EPYC 9755, Intel Xeon).", "single points in HSE06, then DD-PBE0, with the search for lower states, in our DFT code, 3 runs (110 atoms): 12 to 15 s each on one H200.", "relaxations of the film with the guest taken out, in r²SCAN at the searches' cutoff, in our DFT code, 3 runs (110 atoms): 165 to 277 s each on 4 vCPUs (AMD EPYC 9755, Intel Xeon).", "single points in r²SCAN, with the search for lower states, in our DFT code, 3 runs (110 atoms): 37 to 111 s each on 8 vCPUs (AMD EPYC, AMD EPYC 9755).", "single points in HSE06, then DD-PBE0, with the search for lower states, in our DFT code, 9 runs (111 atoms): 14 to 36 s each on one H100.", "relaxations at each charge, in r²SCAN at the searches' cutoff, in our DFT code, 4 runs (111 atoms): 98 to 251 s each on 4 vCPUs (AMD EPYC 9755).", "the free atom in r²SCAN, in our DFT code (1 atoms): 42 s on 8 vCPUs (AMD EPYC).", "the free atom in r²SCAN+rVV10, in our DFT code (1 atoms): 44 s on 8 vCPUs (AMD EPYC).", "the free atom in PBEsol, in our DFT code (1 atoms): 8 s on 8 vCPUs (AMD EPYC).", "the free atom in HSE06, in our DFT code (1 atoms): 36 s on 8 vCPUs (AMD EPYC).", "the free atom in DD-PBE0, in our DFT code (1 atoms): 56 s on 8 vCPUs (AMD EPYC).", "the guest's own crystal, relaxed in r²SCAN, in our DFT code (1 atoms): 41 s on 8 vCPUs (AMD EPYC).", "the guest's own crystal, relaxed in r²SCAN+rVV10, in our DFT code (1 atoms): 44 s on 8 vCPUs (AMD EPYC).", "the guest's own crystal, relaxed in PBEsol, in our DFT code (1 atoms): 12 s on 8 vCPUs (AMD EPYC)."]}